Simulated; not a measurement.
{"formula": "C14H12BrNO4", "space_group": "C2", "property": "orbital make-up of the electronic states", "method": {"name": "r²SCAN+rVV10, with Löwdin's projections of the states", "program": "our DFT code", "known_error": "In our tests on 61 crystals, our DFT code and VASP agreed within 0.05 eV on a centre and 1 point on a share nine times in ten, but another choice of orbitals often changes a share by 10 to 60% of itself, and typically moves a centre by 0.1 eV, or by 0.3 for an early metal's d and 0.7 for a metal's p."}, "notes": ["Our DFT code projects the states on free atoms' orbitals, made orthogonal by Löwdin's method, and our own script averages over energy, so counts and shares are approximate.", "A shell's centre is the mean energy of the middle 80% of its filled states, over all its element's atoms, and its marks are the means around their 10% and 90% points. Its count includes its share of the bonds, so a formally empty shell has one too.", "What a shell has below the lowest energy that is counted, as in the 2s bands of N, O and F, is left out, so its count can be short.", "Energies are from the valence-band top, and states are counted down to −12 eV. A shell may have gaps between its marks, so its centre is a mean and needn't be a level. Weight in a distant band can pull a mark far out, and the centre too.", "The shares of the highest filled and the lowest empty state are means over any states that are degenerate with them. Those within 0.3 eV can differ, since a flatter band nearby can outweigh that state.", "The rest of the states lies in shells that aren't named, such as most elements' outer s, or in no orbital, as between the atoms.", "These states are calculated without spin–orbit coupling, which would split Br 4p.", "The remaining notes are on the crystal's structure and ground state.", "In a crystal of molecules, the gap in r²SCAN+rVV10 was typically 35 to 45% narrower than by G₀W₀ in our tests."], "structure": {"cell": {"a": 12.641, "b": 7.541, "c": 14.251, "beta": 105.61}, "sites": [["C", "4c", 0.002, 0.0102, 0.227], ["C", "4c", 0.0253, 0.7519, 0.8749], ["C", "4c", 0.0303, 0.6496, 0.204], ["C", "4c", 0.0388, 0.9331, 0.8638], ["C", "4c", 0.0572, 0.9086, 0.307], ["C", "4c", 0.0724, 0.7265, 0.2953], ["C", "4c", 0.1026, 1, 0.4017], ["C", "4c", 0.1298, 0.6071, 0.3783], ["C", "4c", 0.17, 0.4601, 0.6831], ["C", "4c", 0.1795, 0.6405, 0.6688], ["C", "4c", 0.2104, 0.3837, 0.7744], ["C", "4c", 0.2295, 0.1702, 0.162], ["C", "4c", 0.2306, 0.7476, 0.7472], ["C", "4c", 0.2386, 0.9899, 0.1468], ["H", "4c", 0.0059, 0.1517, 0.7629], ["H", "4c", 0.041, 0.5084, 0.1949], ["H", "4c", 0.0586, 0.6897, 0.9454], ["H", "4c", 0.048, 0.2913, 0.6032], ["H", "4c", 0.0801, 1.0143, 0.9255], ["H", "4c", 0.1088, 0.4174, 0.5349], ["H", "4c", 0.1476, 0.6968, 0.5967], ["H", "4c", 0.1758, 0.2432, 0.5987], ["H", "4c", 0.2154, 0.979, 0.5278], ["H", "4c", 0.2047, 0.2416, 0.7839], ["H", "4c", 0.206, 0.932, 0.0754], ["H", "4c", 0.2394, 0.8882, 0.7363], ["O", "4c", 0.0732, 0.1488, 0.4192], ["O", "4c", 0.0756, 0.5476, 0.4318], ["O", "4c", 0.1786, 0.9086, 0.4636], ["O", "4c", 0.2301, 0.5703, 0.3837], ["N", "4c", 0.1219, 0.3469, 0.6003], ["Br", "4c", 0.1588, 0.3169, 0.0545]], "relaxed_in": "r²SCAN+rVV10", "starting_structure": "a measured one from the Crystallography Open Database"}, "values": {"filled_shells": {"C 2p": {"electrons_per_atom": 2.7, "centre_eV": -4.58, "lower_mark_eV": -9.3, "upper_mark_eV": -0.7}, "H 1s": {"electrons_per_atom": 0.6, "centre_eV": -6.03, "lower_mark_eV": -9.7, "upper_mark_eV": -3.0}, "O 2p": {"electrons_per_atom": 4.7, "centre_eV": -3.21, "lower_mark_eV": -7.6, "upper_mark_eV": -0.6}, "N 2p": {"electrons_per_atom": 3.9, "centre_eV": -7.14, "lower_mark_eV": -9.0, "upper_mark_eV": -4.0}, "Br 4p": {"electrons_per_atom": 5.0, "centre_eV": -2.19, "lower_mark_eV": -5.2, "upper_mark_eV": -0.7}}, "shares_within_0.3_eV_of_the_valence_band_top_percent": {"C 2p": 52, "O 2p": 35, "Br 4p": 10, "N 2p": 2, "H 1s": 1, "the rest": 1}, "shares_within_0.3_eV_of_the_conduction_band_bottom_percent": {"C 2p": 78, "O 2p": 16, "H 1s": 1, "the rest": 5}, "shares_of_the_highest_filled_state_percent": {"C 2p": 49, "O 2p": 31, "Br 4p": 17, "N 2p": 1, "the rest": 1}, "shares_of_the_lowest_empty_state_percent": {"C 2p": 79, "O 2p": 15, "the rest": 5}}, "ground_state": {"method": "r²SCAN+rVV10", "program": "our DFT code", "energy_above_hull_meV_per_atom": 221, "magnetic_order": "none"}, "notes_on_the_results": {"notes": ["The remaining notes are on the crystal's structure and ground state.", "Its volume ends 7% smaller than in the measured structure from which it began. The calculation leaves out thermal and zero-point expansion."]}, "run_times": {"this_property": ["Our DFT code, r²SCAN+rVV10 single point with density of states (64 atoms, 48 k-points, 324-point k-mesh for the density of states): 5.8 min on 16 vCPUs (Intel Xeon)."]}}